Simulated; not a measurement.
{"series": "Permittivity and gap: a (hkl) superlattice of perovskite BaTiO₃ and BaZrO₃, with 1 and 1 planes of cations in turn, stress-free", "what_changes": "the layers' plane", "about": "These values are gathered from the members' own records, and the series may have further members that aren't given here. A pair of members is compared in the methods that have both. The methods disagree on it if two put it in opposite orders, each by more than any stated margin, and it's otherwise too close to tell if one is within that margin. Signs are counted likewise. A percentage is null where the mean size is within the margin. Agreement between methods doesn't show that they're right.", "quantities": [{"quantity": "1000 over the static permittivity normal to the layers", "methods_and_checks": ["DFT in VASP at 0 K, in small ordered cells, from structures that the learned potential PET-MAD proposed. Each functional has its own relaxations. A ferroelectric cell's permittivity is that of one frozen domain. So a dopant or strain that makes it more polar can lower it here, and yet raise it at room temperature, by bringing the Curie point nearer. No such permittivity has a check against measurements. Of the checks against measurements that bear on such cells, r²SCAN+rVV10 passed 2 and missed 2, as the members' records say. None was of a superlattice."], "members": [{"member": "(001)", "note": "By formal charges, its ions' shifts give a polarisation in µC/cm² of 18.6 in r²SCAN+rVV10, 19.8 in PBEsol and 17.5 in the LDA. Its own record lists a doubt.", "r²SCAN+rVV10": 18.5, "PBEsol": 15.9, "LDA": 17.4}, {"member": "(110)", "note": "By formal charges, its ions' shifts give a polarisation in µC/cm² of 16.2 in r²SCAN+rVV10, 17.3 in PBEsol and 16.6 in the LDA. Its own record lists a doubt.", "r²SCAN+rVV10": 16.5, "PBEsol": 14.4, "LDA": 16.3}, {"member": "(111)", "r²SCAN+rVV10": 10.1, "PBEsol": 8.5, "LDA": 11.3}], "agreement": {"margin": 0.4, "all methods": {"on_each_member's_sign": {"agree": 3, "disagree": 0}, "on_each_pair's_order": {"agree": 3, "disagree": 0}}, "PBEsol against r²SCAN+rVV10": {"on_each_member's_sign": {"agree": 3, "disagree": 0}, "on_each_pair's_order": {"agree": 3, "disagree": 0}, "mean_difference": -2.1, "mean_absolute_difference_as_percent_of_the_mean_size": 14.0, "mean_absolute_difference_in_changes_between_members_as_percent_of_their_mean_size": 11.9}, "LDA against r²SCAN+rVV10": {"on_each_member's_sign": {"agree": 3, "disagree": 0}, "on_each_pair's_order": {"agree": 3, "disagree": 0}, "mean_difference": -0.0333, "mean_absolute_difference_as_percent_of_the_mean_size": 5.5, "mean_absolute_difference_in_changes_between_members_as_percent_of_their_mean_size": 27.4}}}, {"quantity": "1000 over the mean static permittivity", "methods_and_checks": ["DFT in VASP at 0 K, in small ordered cells, from structures that the learned potential PET-MAD proposed. Each functional has its own relaxations. A ferroelectric cell's permittivity is that of one frozen domain. So a dopant or strain that makes it more polar can lower it here, and yet raise it at room temperature, by bringing the Curie point nearer. No such permittivity has a check against measurements. Of the checks against measurements that bear on such cells, r²SCAN+rVV10 passed 2 and missed 2, as the members' records say. None was of a superlattice."], "members": [{"member": "(001)", "note": "By formal charges, its ions' shifts give a polarisation in µC/cm² of 18.6 in r²SCAN+rVV10, 19.8 in PBEsol and 17.5 in the LDA. Its own record lists a doubt.", "r²SCAN+rVV10": 26.2, "PBEsol": 22.6, "LDA": 24.0}, {"member": "(110)", "note": "By formal charges, its ions' shifts give a polarisation in µC/cm² of 16.2 in r²SCAN+rVV10, 17.3 in PBEsol and 16.6 in the LDA. Its own record lists a doubt.", "r²SCAN+rVV10": 20.4, "PBEsol": 17.8, "LDA": 19.9}, {"member": "(111)", "r²SCAN+rVV10": 10.1, "PBEsol": 8.5, "LDA": 11.3}], "agreement": {"margin": 0.4, "all methods": {"on_each_member's_sign": {"agree": 3, "disagree": 0}, "on_each_pair's_order": {"agree": 3, "disagree": 0}}, "PBEsol against r²SCAN+rVV10": {"on_each_member's_sign": {"agree": 3, "disagree": 0}, "on_each_pair's_order": {"agree": 3, "disagree": 0}, "mean_difference": -2.6, "mean_absolute_difference_as_percent_of_the_mean_size": 13.8, "mean_absolute_difference_in_changes_between_members_as_percent_of_their_mean_size": 12.4}, "LDA against r²SCAN+rVV10": {"on_each_member's_sign": {"agree": 3, "disagree": 0}, "on_each_pair's_order": {"agree": 3, "disagree": 0}, "mean_difference": -0.5, "mean_absolute_difference_as_percent_of_the_mean_size": 6.9, "mean_absolute_difference_in_changes_between_members_as_percent_of_their_mean_size": 21.1}}}, {"quantity": "the permittivity between fields of ±1 MV/cm normal to the layers", "methods_and_checks": ["DFT in VASP at 0 K, in small ordered cells, from structures that the learned potential PET-MAD proposed. Each functional has its own relaxations. Of the checks against measurements that bear on such cells, r²SCAN+rVV10 passed none and missed 1, as the members' records say. None was of a superlattice."], "members": [{"member": "(001)", "note": "Its own record lists a doubt.", "r²SCAN+rVV10": 53.4, "PBEsol": 62.0, "LDA": 56.9}, {"member": "(110)", "note": "Its own record lists a doubt.", "r²SCAN+rVV10": 60.0, "PBEsol": 68.5, "LDA": 60.5}, {"member": "(111)", "r²SCAN+rVV10": 93.5, "PBEsol": 112.0, "LDA": 82.3}], "agreement": {"margin": 2.5, "all methods": {"on_each_member's_sign": {"agree": 3, "disagree": 0}, "on_each_pair's_order": {"agree": 3, "disagree": 0}}, "PBEsol against r²SCAN+rVV10": {"on_each_member's_sign": {"agree": 3, "disagree": 0}, "on_each_pair's_order": {"agree": 3, "disagree": 0}, "mean_difference": 11.9, "mean_absolute_difference_as_percent_of_the_mean_size": 17.2, "mean_absolute_difference_in_changes_between_members_as_percent_of_their_mean_size": 24.9}, "LDA against r²SCAN+rVV10": {"on_each_member's_sign": {"agree": 3, "disagree": 0}, "on_each_pair's_order": {"agree": 3, "disagree": 0}, "mean_difference": -2.4, "mean_absolute_difference_as_percent_of_the_mean_size": 7.3, "mean_absolute_difference_in_changes_between_members_as_percent_of_their_mean_size": 36.7}}}, {"quantity": "the gap, in eV", "methods_and_checks": ["DFT in VASP at 0 K, in small ordered cells, from structures that the learned potential PET-MAD proposed. Each functional has its own relaxations, but for the hybrids and any G₀W₀, which are on the r²SCAN+rVV10 structures. Of the checks against measurements that bear on such cells, HSE06 passed 1 and missed none, as the members' records say. None was of a superlattice."], "members": [{"member": "(001)", "note": "Its own record lists a doubt.", "r²SCAN+rVV10": 3.23, "PBEsol": 2.77, "LDA": 2.73, "HSE06": 4.33, "dielectric-dependent hybrid": 4.54}, {"member": "(110)", "note": "Its own record lists a doubt.", "r²SCAN+rVV10": 2.85, "PBEsol": 2.41, "LDA": 2.41, "HSE06": 3.97, "dielectric-dependent hybrid": 4.13}, {"member": "(111)", "r²SCAN+rVV10": 2.82, "PBEsol": 2.38, "LDA": 2.4, "HSE06": 3.91, "dielectric-dependent hybrid": 3.98}], "agreement": {"margin": 0.02, "all methods": {"on_each_member's_sign": {"agree": 3, "disagree": 0}, "on_each_pair's_order": {"agree": 2, "disagree": 0, "too_close_to_tell": 1}}, "PBEsol against r²SCAN+rVV10": {"on_each_member's_sign": {"agree": 3, "disagree": 0}, "on_each_pair's_order": {"agree": 3, "disagree": 0}, "mean_difference": -0.447, "mean_absolute_difference_as_percent_of_the_mean_size": 15.1, "mean_absolute_difference_in_changes_between_members_as_percent_of_their_mean_size": 4.9}, "LDA against r²SCAN+rVV10": {"on_each_member's_sign": {"agree": 3, "disagree": 0}, "on_each_pair's_order": {"agree": 2, "disagree": 0, "too_close_to_tell": 1}, "mean_difference": -0.453, "mean_absolute_difference_as_percent_of_the_mean_size": 15.3, "mean_absolute_difference_in_changes_between_members_as_percent_of_their_mean_size": 19.5}, "HSE06 against r²SCAN+rVV10": {"on_each_member's_sign": {"agree": 3, "disagree": 0}, "on_each_pair's_order": {"agree": 3, "disagree": 0}, "mean_difference": 1.1, "mean_absolute_difference_as_percent_of_the_mean_size": 37.2, "mean_absolute_difference_in_changes_between_members_as_percent_of_their_mean_size": 7.3}, "dielectric-dependent hybrid against r²SCAN+rVV10": {"on_each_member's_sign": {"agree": 3, "disagree": 0}, "on_each_pair's_order": {"agree": 3, "disagree": 0}, "mean_difference": 1.25, "mean_absolute_difference_as_percent_of_the_mean_size": 42.1, "mean_absolute_difference_in_changes_between_members_as_percent_of_their_mean_size": 36.6}}}]}